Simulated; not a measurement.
{"formula": "SrF2", "space_group": "Fm-3m", "property": "relaxed structure and formation energy", "method": {"name": "r²SCAN", "program": "dft", "known_error": "On oxides and halides in our tests, it missed measured formation enthalpies by 0.07 eV per atom and volumes by 1% on average. Its competing phases and elements may have used any of our builds. Put on one zero, their energies agreed within 0.13 meV per atom in nine of ten, but about one magnetic run in fifty ended in another state."}, "notes": ["DFT took every step of the relaxation. No distortion of lower symmetry was looked for, except any that an order of spins or orbitals brings, so the crystal may be unstable against one.", "The hull is built from a list of measured and predicted phases of these elements, in the same method. Most of those were relaxed by a learned potential and then loosely by DFT, which in a few left the potential's cell as it was.", "The formation energy is relative to fcc Sr (ferromagnetic in r²SCAN, unlike the real metal; the moments lower that metal by about 8 meV per Sr atom) and F₂ molecules.", "The gap of a halide in r²SCAN is typically 25 to 35% too narrow, by our tests."], "structure": {"cell": {"a": 5.791}, "sites": [["Sr", "4a", 0, 0, 0], ["F", "8c", 0.25, 0.25, 0.25]], "relaxed_in": "r²SCAN", "before_relaxation": {"source": "a calculated one from the Open Quantum Materials Database", "space_group": "Pnnm", "cell": {"a": 5.199, "b": 5.458, "c": 3.849}, "sites": [["Sr", "2a", 0, 0, 0], ["F", "4g", 0.2884, 0.3339, 0]]}}, "values": {"formation_energy_eV_per_atom": -4.24, "energy_above_hull_meV_per_atom": 0, "cohesive_energy_eV_per_atom": 5.42, "band_gap_eV": 7.6, "gap_is_direct": false, "least_direct_gap_eV": 7.7, "density_g_per_cm3": 4.3, "volume_Å3_per_atom": 16.18, "magnetic_order": "none", "dimensions_of_bonding": 3, "is_polar": false, "nearest_neighbours_Å": {"Sr–F": 2.51}, "neighbours": {"Sr": "8 F at 2.51 Å [SrF₈ cube]", "F": "4 Sr at 2.51 Å"}, "lowest_mixture_of_other_formulas": [{"formula": "Sr2F5", "space_group": "Ibam", "share_of_atoms": 0.933, "formation_energy_eV_per_atom": -3.609, "structure_is_from": "Alexandria"}, {"formula": "Sr", "share_of_atoms": 0.067}], "energy_above_that_mixture_meV_per_atom": -872}, "measured": ["Measured at an unlisted temperature: a = 5.800 Å (Wyckoff, Crystal Structures, volume 1, 1963; COD 9009043). The relaxed volume is 0.5% smaller.", "The measured enthalpy of formation is −4.209 eV per atom, at 298 K, from the enthalpy of precipitation, taken here to be of the form with space group Fm-3m (Finch et al., Canadian Journal of Chemistry, 1968).", "The measured bulk modulus is 71.4 GPa, at 298 K, by ultrasonic pulse superposition, on a single crystal (Jones, thesis, 1976).", "The measured isotropic shear modulus is 35 GPa, at 298 K, by ultrasonic pulse superposition, on a single crystal (Jones, thesis, 1976).", "The measured isotropic Young's modulus is 90 GPa (quoted by Sanghera et al., Materials, 2012).", "The measured hardness is 1.68 GPa, a Vickers hardness, under a 50 g load, by indentation, on a single crystal (Newberg et al., NTIS Report AD-A023 460, 1976).", "The measured Debye temperature is 380 K, from the elastic constants, on a single crystal (Gerlich, Physical Review, 1964).", "The measured melting point is 1750 K (quoted by Shang et al., arXiv:2505.10692, 2025).", "The measured heat capacity is 23.33 J/(K·mol of atoms), at 298.15 K (quoted by the CRC Handbook of Chemistry and Physics, 2000).", "The measured standard entropy is 27.37 J/(K·mol of atoms), at 298.15 K (quoted by the CRC Handbook of Chemistry and Physics, 2000).", "The measured thermal conductivity of the lattice is 9.3 W/(m K), at 300 K, on a crystal (quoted by Karimov et al., 2019).", "The measured static permittivity is 6.46, at 300 K, by the method of substitution, on single crystals (Andeen et al., Journal of Applied Physics, 1971).", "The measured electronic permittivity is 2.07, on a single crystal (quoted by Rodnyi, Physics of the Solid State, 2024).", "The measured refractive index is 1.435, on a powder (Swanson et al., NBS Circular 539, 1955).", "The measured Stokes shift of dilute Ce³⁺ in this crystal is 0.15 eV (assessed by Dorenbos, Journal of Materials Chemistry C, 2023).", "The measured elastic constants are C₁₁ = 124.8 GPa and C₄₄ = 31.9 GPa, at 298 K, by ultrasonic pulse superposition, on a single crystal (Jones, thesis, 1976).", "The measured elastic constant C₁₂ is 44.6 GPa, at room temperature, on a single crystal (quoted by Yousefpour and Bhattacharya, arXiv:2612.09144, 2026).", "A measured enthalpy of formation is usually for about 298 K, and from the elements in their standard states. It includes zero-point motion and the heat that the compound and its elements take up from 0 K, which a calculated formation energy leaves out.", "A measured gap includes the effects of vibrations and of spin–orbit coupling, which usually narrow it, and an optical one is lower again by the exciton's binding. Where the gap is indirect, a value that isn't said to be direct or indirect may be the lowest direct gap.", "Measured: cohesive energy 5.28 eV per atom (heats of formation).", "Measured: cohesive energy 367.1 kcal/mol.", "Measured: density 4.24 g/cm³ (293 K).", "Measured: density 4.24 g/cm³ (fluorite).", "Measured: density 4.24 g/cm³ (theoretical full density).", "Measured: formation enthalpy -1217 kJ/mol (298.15 K).", "Measured: formation enthalpy -1216.3 kJ/mol (298 K).", "Measured: formation enthalpy -4.198 eV/atom (298 K).", "Measured: volume 15.54 Å³/atom (diffraction).", "Measured: volume 16.26 Å³/atom (diffraction)."], "notes_on_the_results": {"notes": ["The crystal's relaxation began in space group Pnnm with 6 atoms in the primitive cell, and ended within 0.03 Å of the higher symmetry of space group Fm-3m.", "Through its 8 F, Sr shares edges with 12 Sr.", "Another structure of this formula, one from the Materials Project in space group Pnma, lies 27 meV per atom above the crystal.", "The relaxed crystal is itself among the listed phases, one from the Materials Project, and the Materials Project or the COD lists a sample in its space group.", "No moments survive from a start with parallel spins.", "The band gap is indirect, from X to Γ. The least direct gap lies at Γ."]}, "run_times": {"relaxation_and_ground_state": ["The learned potential PET-MAD, first guess at the structure, which DFT may not use (6 atoms): 13 s on 4 vCPUs (Intel Xeon).", "r²SCAN single point, 4 runs: from 5 s (3 atoms, 9×9×9 k-mesh) to 11 s (6 atoms, 90 k-points, spin-polarised) on 4 vCPUs (Intel Xeon), summing to 31 s.", "r²SCAN relaxation, 8 runs: from 5 s (3 atoms, 6×6×6 k-mesh, 2 steps) to 20 s (6 atoms, 72 k-points, 15 steps) on 4 vCPUs (Intel Xeon), summing to 86 s.", "r²SCAN single point with band energies, 2 runs (3 atoms, 6×6×6 k-mesh): 5 s (bands at 6 k-points) and 6 s (bands at 46 k-points) on 4 vCPUs (Intel Xeon).", "Together these used 9.4 vCPU-minutes."]}}